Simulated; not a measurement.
{"formula": "Na2CaOsCl8", "space_group": "P2/m", "property": "magnetic ground state among collinear orders", "method": {"name": "r²SCAN+rVV10", "program": "dft", "known_error": "On insulators without a U in our tests, it told rightly whether a magnet has a net moment or is an antiferromagnet in 124 of 135, missed measured ordered moments by 0.4 μB on average, and gave an order to 9 of 22 that really have none. Its competing phases and elements may have used any of our builds. Put on one zero, their energies agreed within 0.13 meV per atom in nine of ten, but about one magnetic run in fifty ended in another state."}, "notes": ["The moments are spins alone, and a site's is that within a sphere whose radius is about 0.4 of its atom's shortest bond. That holds only a third to three quarters of a 4d or 5d ion's spin.", "A label such as Cl2 counts that element's sites, in the structure's order.", "The values with spin–orbit coupling rest on a further run, with no atom moved and the spins started along c. All the others leave it out.", "Without a U, the gap in r²SCAN+rVV10 of a compound with moments on an open d shell can be several times too narrow.", "With spin–orbit coupling a gap in r²SCAN+rVV10 is usually too narrow, so it needn't be nearer the real one than the gap without.", "The magnetic orders were compared without spin–orbit coupling, which is strong on Os, and can change which is lowest."], "caution": "Some of these results are doubtful; see the notes after them.", "values": {"magnetic_order": "antiferromagnetic", "kind_of_order_is_decided_in_this_method": true, "net_moment_μB_per_formula_unit": 0.0, "site_moments_μB": {"Os": [1.15, -1.15], "Cl2": [0.09, -0.09]}, "with_spin_orbit": {"sizes_of_spin_moments_μB": {"Os": 1.09}}, "without_it_on_the_same_k_points": {"sizes_of_spin_moments_μB": {"Os": 1.15}}, "list_of_orders": [{"order": "the ground state's order (spins opposed in all of the Os–Os pairs at 6.02 Å, all at 6.28 Å and all at 7.91 Å)", "energy_meV_per_magnetic_atom": -6.7}, {"order": "spins opposed in all of the Os–Os pairs at 6.02 Å, all at 6.28 Å and none at 7.91 Å", "energy_meV_per_magnetic_atom": -6.4}, {"order": "spins opposed in none of the Os–Os pairs at 6.02 Å, all at 6.28 Å and all at 7.91 Å", "energy_meV_per_magnetic_atom": -6.4}, {"order": "spins opposed in none of the Os–Os pairs at 6.02 Å, all at 6.28 Å and none at 7.91 Å", "energy_meV_per_magnetic_atom": -6.2}, {"order": "parallel spins", "energy_meV_per_magnetic_atom": 0}]}, "structure": {"cell": {"a": 6.023, "b": 7.914, "c": 6.277, "beta": 90.96}, "sites": [["Na", "2i", 0, 0.2489, 0], ["Ca", "1g", 0.5, 0, 0.5], ["Os", "1h", 0.5, 0.5, 0.5], ["Cl", "2m", 0.2359, 0, 0.1672], ["Cl", "2n", 0.2836, 0.5, 0.1927], ["Cl", "4o", 0.2729, 0.2879, 0.6451]], "relaxed_in": "r²SCAN+rVV10", "starting_structure": "a calculated one from the Alexandria database"}, "ground_state": {"method": "r²SCAN+rVV10", "program": "dft", "energy_above_hull_meV_per_atom": 62}, "notes_on_the_results": {"notes": ["By their coarse meshes of k-points, the list's energies can be several meV off.", "Spins are opposed in all of the Os–Os pairs at 6.02 Å and in all at 6.28 Å. The spins form alternating (1 1 −1) layers, 3.8 Å apart. With its spins parallel, the net moment is 2.00 μB per formula unit, which counts the spin outside the spheres too.", "This is the lowest state found from nine collinear starts. The list's distances and energies, per Os, are from rougher runs with fewer k-points, on the structure relaxed from parallel spins. With the full k-points, and relaxed only where that promised a gain, this state lies 6.7 meV per Os below parallel spins. Relaxing this order promised next to no gain, so its structure is the one to which the parallel start relaxed. The list leaves out further states, from −0.7 up.", "By the formula's charges, its Os has four 5d electrons, and in an octahedron spin–orbit coupling usually leaves such an ion with no moment (J = 0). So the real crystal may well have no moments on Os, and no order of them. In our tests K₂OsBr₆ and Ba₂YIrO₆ kept their moments even with the coupling, though both are really non-magnetic (Warzanowski et al., doi:10.1103/PhysRevB.108.125120, 2023; and Hammerath et al., arXiv:1707.06027, 2017)."]}}